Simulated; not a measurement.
{"formula": "TiSi2", "space_group": "Cmcm", "property": "dilute substitutional solute", "of": {"solute": "Ga"}, "method": {"name": "r²SCAN supercell, relaxed in a fixed cell and corrected for its strain", "program": "dft", "known_error": "In pure non-magnetic metals, plain r²SCAN missed 22 measured heats of solution by 0.13 eV on average and up to 0.5, 32 changes of volume by 0.6 Å³ and up to 3.8, with transition metals' the worst, and 18 bindings with a vacancy by 0.07 eV and up to 0.2, and all three heats at saturation were 0.3 to 0.7 eV too high; no compound was checked."}, "notes": ["One atom of Ga took the place of one of Si or Ti in a supercell of 54 atoms that repeats every 9.3 Å, and the atoms were relaxed in the fixed cell. Each of three unlike sites was calculated.", "No site between the atoms was calculated. Each relaxation kept its starting symmetry, so a lower form with less would have been missed. Zero-point motion and the entropy of vibrations are left out.", "An element's sites are numbered in the order in which the structure lists them."], "structure": {"cell": {"a": 3.526, "b": 13.509, "c": 3.567}, "sites": [["Ti", "4c", 0, 0.1032, 0.25], ["Si", "4c", 0, 0.4417, 0.25], ["Si", "4c", 0, 0.7503, 0.25]], "relaxed_in": "r²SCAN", "starting_structure": "a calculated one from the Materials Project"}, "values": {"replaces": "Si", "site": ["Si", "4c", 0, 0.7503, 0.25], "heat_of_solution_from_its_element_eV": -0.08, "chemical_potential_of_the_replaced_atom_for_that_heat_from_its_element_eV": -0.05, "heat_of_solution_at_saturation_eV": -0.08, "change_of_volume_Å3_per_solute_atom": 2.0}, "ground_state": {"method": "r²SCAN", "program": "dft", "energy_above_hull_meV_per_atom": 0, "magnetic_order": "none"}, "notes_on_the_results": {"notes": ["Its heat of solution on Si2 is −0.08 eV, counted from α-Ga (space group Cmce), so dissolving it gives off heat. That is for the growth of the host that favours the solute most, with a chemical potential, counted from the element at 0 K, of −0.05 eV for Si, in equilibrium with solid TiSi from the Materials Project. It would be −0.07 eV on Si1 and 3.29 eV on Ti, in the growth that favours each. None of the compounds of Ga that were calculated would form first in that growth, so the heat at saturation is the same. With little or no cost even then, it may dissolve far beyond the dilute limit, or form a compound that isn't listed.", "Relaxing moves the nearest atoms: 4 Si by 0.02 Å outwards on average; 4 Ti by 0.04 Å outwards on average. By the cell's stress and the host's bulk modulus, each atom of Ga would swell the crystal by 2.0 Å³, or 14% of a mean atom's volume. No moment was put on the solute."]}, "run_times": {"this_property": ["Choice of a supercell: 3 s on 16 vCPUs (AMD EPYC).", "r²SCAN single point, 9 runs: from 13 s (6 atoms, 1,800 k-points) to 1.9 min (54 atoms, 200 k-points) on 16 vCPUs, summing to 8.7 min.", "r²SCAN relaxation in a fixed cell, 6 runs (54 atoms, 3×3×3 k-mesh): from 24 s (4 steps) to 37 s (5 steps) on 16 vCPUs, summing to 2.9 min.", "Together these used 3.1 vCPU-hours.", "Its runs, timed or not, include those on the perfect crystal, but not any shared ones behind its elements' energies and its competing phases."]}}